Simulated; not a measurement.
{"property": "XPS core-level shifts at a defect", "host": "germanium", "formula": "Ge", "space_group": "Fd-3m", "defect": "an interstitial H", "symbol": "H_i(+1)", "charge": 1, "series": ["Core-level shifts of the host's atoms around an interstitial guest in germanium"], "method": "Every value is calculated by DFT, and not measured, in the plane-wave PAW program VASP 6.6.1. The cell has 216 sites, on the measured lattice (at 298 K, doi:10.1107/S0021889875010965), with one mean-value k-point, a cutoff of 410 eV, a finer grid for the density than usual and the PAW files Ge_GW and H. The Ge that gets a hole has Ge_d_GW instead, whose d shell is in the valence, both with the hole and without, but not in the relaxation or the table of atoms. The start is the lowest state of this charge in an earlier search of many sites, shapes and spins, in r²SCAN and HSE06. Its relaxation is in the meta-GGA r²SCAN, as a closed shell. That state's bonds, charges and core levels are used to choose at most three atoms, within 5.5 Å of the defect. On that structure, r²SCAN, the screened hybrid HSE06 and the GGA PBEsol give each one's binding energy as the difference of two total energies (ΔSCF), without and with a whole core hole. Its electron leaves the cell, the valence electrons relax, and the atoms and the other core electrons are held. The hole has no spin, and there is no spin–orbit coupling. Such an energy holds a constant of the PAW file, so only its shift is given, from a reference in the same supercell. Our own code aligns each cell with the perfect one by its far atoms' core levels, and takes out the potential of a charged defect's images, as Kumagai and Oba's point charges (Phys. Rev. B 89, 195205) in the crystal's calculated static permittivity. Bader charges are from critic2, with the smooth valence density summed in the whole density's basins, so they can differ from all-electron ones. The warm-ups start from neutral atoms' density, which in a charged cell draws a harmless warning from VASP's mixer (BRMIX).", "definitions": "A positive shift is to a higher binding energy. It's that between two peaks of one sample, with one Fermi level, in the limit of few defects. A defect that moves the Fermi level also moves all the peaks together, which isn't counted. A charged defect's own potential is counted, with no screening by free carriers or by a nearby defect of the other sign. The initial-state part is from the Kohn–Sham core level in the ground state, and the screening part is the rest, which is negative where the electrons screen the hole better than at the reference. The final state is the one that an SCF with a closed shell reached, and there are no satellites, widths or intensities. Few atoms lie beside a dilute defect, so a shift doesn't show that its peak could be seen. A small v is a vacancy.", "lab_check": "This method missed its lab check, whose mark was a mean miss of 25%. On 36 shifts of a host's atom with one or two known bonds changed, r²SCAN's mean miss was 0.63 eV, or 56% of the measured shifts' mean size (59% in HSE06 and 52% in PBEsol). Of the 34 that were measured at 0.3 eV or more, it gave 33 the right sign and 1 almost no shift, but it gave the smaller shift of Si–H in silicon the wrong sign. All are lines of O, C, Si, Ge or As, so no metal's line was checked, and none was measured at a lone defect in a bulk crystal. They are of the same bond at a surface, at an interface or in a film, where its strain, screening and charge differ. Our shift was too large in 13 of the 14 where our defect was charged (mostly O–H), and too small in 15 of the 22 where it was neutral. On 6 shifts between two forms of a guest, mostly in heavily doped or implanted samples, r²SCAN's mean miss was 2.55 eV (89%), with every sign right. Most of that miss is from two shifts in SiO₂ between forms of opposite charge, which it made about 2.5 times too large.", "known_error": "In our tests in r²SCAN, a cell about twice as large moved 35 shifts at 16 charged defects by a mean 0.02 eV (1.5% of their mean size) and at most 0.08, and 12 shifts at 6 neutral ones by a mean 0.04 eV (6%) and at most 0.15, at a deep defect in silicon. A cutoff of 600 eV with harder PAW files for the light elements moved 20 shifts by a mean 0.01 eV (0.7%). Like atoms' core levels in the perfect cells differ by up to 0.04 eV, and mostly by under 0.01, so a shift of under 0.1 eV means little. Searching 61 defects again, with three times the random moves, found a lower state at 7 of their 183 stable charges (4%).", "notes": ["H has no core level.", "With one k-point, atoms that should be alike beside a deep defect in silicon can differ in their places and shifts, and the most shifted of them is the one given. This host's narrow gap probably gives it the same error."], "lines": [{"line": "Ge 2p", "atom": "Ge3", "which": "the Ge whose bonds the defect changes most, or one of several such, which is on or near a site of its own, 1.7 Å from the nearest part of the defect", "neighbours_in_r²SCAN": "1 H at 1.65 Å and 3 Ge at 2.43 Å", "Bader_charge_in_r²SCAN_e": 0.2, "against": "the line of Ge in the perfect crystal", "note": "With the hole the lowest empty level lies only 0.07 eV in r²SCAN above the highest filled one, at this k-point, and the far atoms feel only part of the charge that they do of a hole in the perfect crystal (66% in r²SCAN). So some charge may have fallen towards that hole, or another final state may lie close by, and this shift is less sure.", "shift_eV": {"r²SCAN": 0.65, "HSE06": 0.76}, "no_value": {"PBEsol": "With the core hole, the far atoms feel about half of the usual charge or less, by a rough test of ours. So unless a filled defect level is only polarised, the valence band may have given the defect much of an electron, leaving a hole spread over the cell, whose energy this cell can't give."}, "agreement_between_methods": "The two methods agree on the sign. They span 0.11 eV, or 16% of their mean size.", "parts_in_r²SCAN_eV": {"initial_state": 0.71, "screening": -0.06}, "alignment_and_images_included_in_r²SCAN_eV": 0.16, "reference_sites_in_r²SCAN": [{"neighbours": "4 Ge at 2.45 Å", "Bader_charge_e": 0.0}]}], "structure_in_r²SCAN": {"shape": "One H lies between the sites, with 2 Ge at 1.65 Å. Of the host's other atoms, these have drawn apart: Ge–Ge from 2.45 to 3.31 Å.", "largest_force_eV_per_Å": 0.03, "triplet_above_the_closed_shell_at_this_structure_and_k_point_eV": 0.64, "nearest_and_most_shifted_atoms": {"columns": "atom, x, y and z (Å from the defect's middle), Bader charge (e), and initial-state shift (eV; Ge 2p) from its own site in the perfect crystal, or for one of the defect's own atoms from its reference. The initial-state shifts of Ge are rough here, with the d shell frozen, which has moved them by up to 0.6 eV, or more than their size", "rows": ["H1 0.000 0.000 0.000 -0.37 –", "Ge2 0.955 -0.942 -0.965 +0.20 +0.65", "Ge3 -0.957 0.961 0.947 +0.20 +0.65", "Ge4 2.190 -2.181 0.724 +0.00 +0.27", "Ge5 -2.191 -0.734 2.181 -0.01 +0.27", "Ge6 0.736 2.198 2.179 +0.00 +0.27", "Ge7 -0.735 -2.181 -2.200 +0.00 +0.27", "Ge8 -2.188 2.197 -0.747 +0.00 +0.27", "Ge9 2.190 0.751 -2.201 -0.01 +0.27", "Ge10 0.696 -3.542 2.113 +0.01 +0.23", "Ge11 -0.697 -2.117 3.541 +0.01 +0.23", "Ge12 2.124 0.705 3.539 +0.01 +0.23", "Ge13 3.549 -0.689 2.113 +0.01 +0.23", "Ge14 -2.123 -3.542 -0.706 +0.01 +0.23", "Ge15 -3.551 -2.117 0.687 +0.01 +0.23", "Ge16 -3.548 0.705 -2.135 +0.01 +0.23"]}, "primitive_cell_Å": ["0.0000 2.8289 -2.8289", "-2.8285 -2.8288 0.0000", "0.0000 2.8289 2.8289"], "supercell_matrix": [[3, 6, 3], [3, 0, 3], [3, 0, -3]], "nearest_image_Å": 17}, "run_times": ["r²SCAN relaxation in VASP, with core levels and a triplet's single point (217 atoms): 722 s on 16 vCPUs (AMD EPYC).", "r²SCAN relaxation of the perfect cell in VASP, with core levels (216 atoms): 403 s on 16 vCPUs (AMD EPYC).", "r²SCAN single point in VASP, and its Bader charges in critic2, 2 runs (216 to 217 atoms): 826 to 897 s each on 16 vCPUs (AMD EPYC, Intel Xeon).", "r²SCAN single points without a core hole and with each, in VASP, from a semilocal warm-up, 2 runs (216 to 217 atoms): 1,008 to 1,184 s each on 16 vCPUs (AMD EPYC).", "HSE06 single point without a core hole, in VASP, from a semilocal warm-up, 3 runs (216 to 217 atoms): 1,335 to 2,029 s each on 16 vCPUs (AMD EPYC, Intel Xeon).", "HSE06 single point with a core hole, in VASP, from a semilocal warm-up, 2 runs (216 to 217 atoms): 1,995 to 2,285 s each on 16 vCPUs (AMD EPYC).", "PBEsol single points without a core hole and with each, in VASP, from a semilocal warm-up, 2 runs (216 to 217 atoms): 379 to 720 s each on 16 vCPUs (AMD EPYC).", "PBEsol single point without a core hole, in VASP, from a semilocal warm-up (216 atoms): 180 s on 16 vCPUs (AMD EPYC)."]}